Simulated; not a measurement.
{"step": "RhCl(CO)2* + Al* → Rh(CO)2* + AlCl*", "face": "RhAl(110)", "about": "Part of a network of reactions for the thermal atomic layer deposition of RhAl on itself. The slab was cut from the crystal at rev-vdW-DF2's lattice (a = 2.990 Å), and is 6.4 Å thick, with its lowest 50% of atoms held and Al and Rh outermost. In rev-vdW-DF2 it had the lowest surface energy of 8 endings of 5 low-index faces that aren't polar, each in its smallest cell, at chemical potentials midway between those of the film's equilibria with its two neighbouring solids. In rev-vdW-DF2's tests of this slab with Cl, CO and an adatom, a finer k-mesh than the energies' moved an energy of adsorption by up to 0.04 eV (2.3%), a wider cell (where the site was the same) by 0.009 eV (0.5%), and more held layers by 0.06 eV (3.7%), where the percentages are of those energies' mean size.", "method": "Plane-wave PAW DFT in our DFT code. rev-vdW-DF2 made the structures and vibrations, from starts that learned potentials proposed, and r²SCAN+rVV10, optB88-vdW and RPBE are single points on those structures. optB88-vdW is close kin to rev-vdW-DF2, so their agreement shows little, and RPBE has no dispersion, so it binds large fragments too weakly. A star marks what is adsorbed. Each fragment is alone in its cell on a clean face, where a film that grows is crowded and rough. Energies are electronic, with no zero-point energy unless they say so. The slab is Al32Rh32, with its lowest 32 atoms held, in a cell of 1.01 nm² by 25 Å, with a dipole correction. Its k-mesh is 2×2 shifted for structures and 3×3 for energies, which are extrapolated from a Gaussian smearing of 0.2 eV. Each energy had a search for lower electronic states. rev-vdW-DF2's also tested for a magnet, and the other methods have spin only where it found one. Wavenumbers are with the slab held still, so by the reduced mass the stretch of a bond to one of its atoms is too low, by up to about half where that atom is much the lighter. Reactants and products are each at their lowest found, and apart, from runs that aren't among those timed here. For a metal complex that any cycle doses, a whole silane, H2, O2, O3 and N2O, that is only among the forms in which it lands from the gas. Atoms count as bonded within 1.22 times the sum of their covalent radii plus 0.1 Å, and hollows of different stacking aren't told apart.", "search": "The learned potential PET-MAD began 18 scans and 40 guesses with the bonds half made, and refined the lowest, which it also tried at 24 other places. Another learned potential climbed from 32 copies of the lowest tops. DFT tried 4 of the lowest paths, and a lower one may exist. Moves between sites and conformers are taken to be faster than the step. One calculator jumped between all these structures, which is the likely cause of any warning on its trajectory's energy.", "known_errors": ["Against 15 barriers of small molecules on Ru, Rh, Ir and NiAl, derived from measurements (three are those of functionals that match molecular beams, one of them RPBE), the mean absolute error was 0.41 eV (46% of the mean size) in rev-vdW-DF2, 0.50 (55%) in r²SCAN+rVV10, 0.35 (39%) in optB88-vdW and 0.16 (18%) in RPBE. On average rev-vdW-DF2 put the 7 from the gas 0.56 eV (77%) too low, the 5 splittings on the surface 0.29 eV (31%) too low and the 3 recombinations 0.28 eV (22%) too high. In rev-vdW-DF2, 29 differences between them of over 0.2 eV (0.87 on average) were 58% off, and 86% had the right sign. So rev-vdW-DF2 missed our pass mark (0.2 eV and 25%, with differences under 50% off and 85% right in sign). RPBE met it. Trends between faces are barely tested. No measured case had a halogen, a precursor or a large ligand, or was on Mo or a silicide.", "In all 26 whole reactions that were checked against tabulated enthalpies (of metal halides, carbonyls and RuO₄), all four methods put the way from the gaseous precursor to the film too far uphill, by a mean 1.6 to 1.9 eV a molecule (47% to 57% of the mean size). Their spread doesn't show this error, and how it's shared among the steps is unknown.", "A random 162 steps were searched again on PET-MAD alone, about three times as hard and from another seed. In rev-vdW-DF2 its top was over 0.1 eV lower (about 14% of a typical barrier) in 24, and that much higher in 11. Only 10 of the lower ones were converged saddles that lead to the products, and those were at most 0.5 eV lower.", "As a test of the program alone, VASP made r²SCAN+rVV10 single points on the same structures for 1099 steps of smaller fragments without spin. Its barriers differed from our DFT code's by a mean 0.004 eV (0.6% of their mean size), and by at most 0.03."], "outcome": "The top is a saddle that was converged on DFT's forces, with a negative curvature along its mode. DFT relaxations from its two sides gave the structures before and after it. Those could stop at 0.05 eV/Å, so either may be a shelf and no true minimum.", "top_above_the_reactants_eV": {"rev-vdW-DF2": 0.31, "r²SCAN+rVV10": 0.44, "optB88-vdW": 0.26, "RPBE": 0.23, "range": "0.21 eV, 68% of their mean size (0.18 eV without RPBE)"}, "reaction_energy_eV": {"rev-vdW-DF2": -1.51, "r²SCAN+rVV10": -1.59, "optB88-vdW": -1.55, "RPBE": -1.91, "range": "0.40 eV, 24% of their mean size (0.08 eV without RPBE)", "signs": "agree"}, "rates": {"about": "By transition-state theory, at kT/h over the highest in free energy of the top and the two sides, with no tunnelling, diffusion or count of equivalent paths. Where two fragments meet, a constant is per site, and is to be multiplied by both coverages. The adsorbate's atoms vibrate harmonically on a rigid slab, with imaginary modes and those under 50 cm⁻¹ raised to that, which understates the entropy of what is loosely bound.", "°C": [200, 300, 400], "forward": {"rev-vdW-DF2_zero_point_change_to_the_top_eV": -0.02, "rev-vdW-DF2_prefactor_over_the_top_at_300_°C_per_s": "2.6e+13", "log10_rate_constant_per_s": {"rev-vdW-DF2": [10.3, 10.9, 11.3], "r²SCAN+rVV10": [8.9, 9.7, 10.3], "optB88-vdW": [10.8, 11.3, 11.6], "RPBE": [11.2, 11.6, 11.9], "range": [2.3, 1.9, 1.6], "range_without_RPBE": [1.9, 1.6, 1.3]}}, "backward": {"rev-vdW-DF2_zero_point_change_to_the_top_eV": -0.02, "rev-vdW-DF2_prefactor_over_the_top_at_300_°C_per_s": "5.4e+12", "log10_rate_constant_per_s": {"rev-vdW-DF2": [-6.5, -3.1, -0.7], "r²SCAN+rVV10": [-8.8, -5.0, -2.3], "optB88-vdW": [-6.4, -3.1, -0.7], "RPBE": [-9.9, -5.9, -3.1], "range": [3.5, 2.8, 2.4], "range_without_RPBE": [2.4, 1.9, 1.6]}}}, "in_rev-vdW-DF2": {"apart": {"RhCl(CO)2*": "Rh to 1 Al and 2 Rh; C to 1 Rh (×2); Cl to 1 Al and 1 Rh", "Al*": "Al to 2 Al and 2 Rh", "AlCl*": "Al to 2 Al and 2 Rh", "Rh(CO)2*": "Rh to 2 Al and 2 Rh; C to 1 Rh (×2)"}, "along_the_path": {"before": {"eV_against_the_top_on_the_structures_mesh": -0.16, "parting_Rh1–Cl6_Å": 2.45, "forming_Cl6–Al7_Å": 4.4, "bonded": "Rh to 2 Al and 2 Rh; C to 1 Rh; Cl to 1 Rh; Al to 2 Al and 2 Rh"}, "top": {"eV_against_the_top_on_the_structures_mesh": 0.0, "parting_Rh1–Cl6_Å": 2.52, "forming_Cl6–Al7_Å": 3.19, "bonded": "Rh to 2 Al and 1 Rh; C to 1 Rh; Cl to 1 Al and 1 Rh; Al to 2 Al and 2 Rh"}, "after": {"eV_against_the_top_on_the_structures_mesh": -1.83, "parting_Rh1–Cl6_Å": 5.41, "forming_Cl6–Al7_Å": 2.1, "bonded": "Rh to 2 Al and 2 Rh; C to 1 Rh (×2); Al to 2 Al and 2 Rh"}}, "at_the_top": {"bonds_to_the_slab_Å": {"Rh1–Al(s)": [2.44, 2.59], "Rh1–Rh(s)": [2.74], "C4–Rh(s)": [2.07], "Cl6–Al(s)": [2.77], "Cl6–Rh(s)": [2.82], "Al7–Rh(s)": [2.37, 2.52], "Al7–Al(s)": [2.88, 2.95]}, "own_bonds_Å": {"Rh1–C2": 1.91, "C2–O3": 1.15, "Rh1–C4": 1.97, "C4–O5": 1.19, "Rh1–Cl6": 2.52}, "bader_charge_e": -0.32, "bader_charges_e": {"Rh1": -0.31, "C2": 0.97, "O3": -1.11, "C4": 0.79, "O5": -1.14, "Cl6": -0.56, "Al7": 1.04}, "work_function_eV": {"clean": 5.05, "with_it": 5.12}, "d_band_centre_of_the_bonded_atoms_when_clean_eV": -1.61, "largest_move_of_a_slab_atom_Å": 0.16, "wavenumbers_cm-1": "35i 45 47 52 76 94 104 126 147 172 182 219 270 353 370 390 418 436 488 1749 2005", "structure_Å": "Rh1 0.00 0.00 1.93; C2 -0.28 -1.35 3.25; O3 -0.50 -2.21 3.98; C4 -1.76 0.86 1.94; O5 -2.62 1.09 2.73; Cl6 2.48 0.32 2.23; Al7 4.81 2.46 1.82; Al(s) 1.17 1.20 -0.05; Al(s) -0.54 -1.40 0.00; Rh(s) -1.45 1.17 -0.08; Rh(s) 3.84 1.16 -0.10; Al(s) 6.40 1.10 -0.16; Al(s) 2.87 3.65 -0.06; Rh(s) 5.53 3.60 -0.13"}}, "run_times": ["a search for a fragment's poses with the learned potential PET-MAD (70 atoms): 886 s on 16 vCPUs (AMD EPYC).", "a search for a step's saddles with the learned potential PET-MAD (71 atoms): 1,141 s on 16 vCPUs (AMD EPYC).", "rev-vdW-DF2 search for a saddle and its ends in our DFT code, with the learned potential PET-MAD choosing the steps, 2 runs (71 atoms): 1,430 to 1,530 s each on 16 vCPUs (Intel Xeon).", "rev-vdW-DF2 relaxation of a slab in our DFT code (64 atoms): 21 s on 16 vCPUs (AMD EPYC).", "rev-vdW-DF2 single point on a slab in our DFT code, with a search for lower electronic states, 3 runs (64 to 71 atoms): 12 to 189 s each on 16 vCPUs (AMD EPYC).", "r²SCAN+rVV10 single point on a slab in our DFT code, with a search for lower electronic states, 2 runs (64 to 71 atoms): 72 to 106 s each on 16 vCPUs (AMD EPYC).", "optB88-vdW single point on a slab in our DFT code, with a search for lower electronic states, 2 runs (64 to 71 atoms): 21 to 44 s each on 16 vCPUs (AMD EPYC).", "RPBE single point on a slab in our DFT code, with a search for lower electronic states, 2 runs (64 to 71 atoms): 18 to 32 s each on 16 vCPUs (AMD EPYC).", "searches for saddles and their ends with a learned potential, and not DFT (71 atoms): 29 s on one shared H100.", "rev-vdW-DF2 force constants of an adsorbate by finite differences in our DFT code, 2 runs (71 atoms): 174 to 332 s each on 16 vCPUs (AMD EPYC)."]}